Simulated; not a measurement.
{"fragment": "AlH2", "formula": "AlH2", "face": "Ni₂Al₃(10-11)", "about": "Part of a network of reactions for the thermal atomic layer deposition of Ni2Al3 on itself. The slab was cut from the crystal at rev-vdW-DF2's lattice (a = 4.023, c = 4.895 Å), and is 8.5 Å thick, with its lowest 56% of atoms held and Al outermost. In rev-vdW-DF2 it had the lowest surface energy of 27 endings of 9 low-index faces that aren't polar, each in its smallest cell, at chemical potentials midway between those of the film's equilibria with its two neighbouring solids. In rev-vdW-DF2's tests of this slab with Cl, CO and an adatom, a finer k-mesh than the energies' moved an energy of adsorption by up to 0.01 eV (0.9%), a wider cell (where the site was the same) by 0.01 eV (0.9%), and more held layers by 0.04 eV (2.9%), where the percentages are of those energies' mean size.", "method": "Plane-wave PAW DFT. rev-vdW-DF2 made the structures and vibrations, from starts that learned potentials proposed, and r²SCAN+rVV10, optB88-vdW and RPBE are single points on those structures. optB88-vdW is close kin to rev-vdW-DF2, so their agreement shows little, and RPBE has no dispersion, so it binds large fragments too weakly. A star marks what is adsorbed. Each fragment is alone in its cell on a clean face, where a film that grows is crowded and rough. Energies are electronic, with no zero-point energy unless they say so. The slab is Al60Ni30, with its lowest 50 atoms held, in a cell of 1.21 nm² by 25 Å, with a dipole correction. Its k-mesh is 2×2 shifted for structures and 3×3 for energies, which are extrapolated from a Gaussian smearing of 0.2 eV. Each energy had a search for lower electronic states. rev-vdW-DF2's also tested for a magnet, and the other methods have spin only where it found one. Free molecules and solids were relaxed in rev-vdW-DF2 too, in cells and meshes of their own, and each method has one cutoff for them and the slab. Atoms count as bonded within 1.22 times the sum of their covalent radii plus 0.1 Å, and hollows of different stacking aren't told apart. Wavenumbers are with the slab held still, so by the reduced mass the stretch of a bond to one of its atoms is too low, by up to about half where that atom is much the lighter.", "search": "The learned potential PET-MAD relaxed 32 starts, which were made by docking it at random sites. It then tried 16 changes to the lowest. Another learned potential relaxed 96 more starts. DFT relaxed 4 of the proposed structures.", "known_errors": ["Against 9 binding energies of H, O and small molecules on Ru, Rh and Ir, derived from measurements, the mean absolute error was 0.33 eV (29% of the mean size) in rev-vdW-DF2, 0.49 (43%) in r²SCAN+rVV10, 0.33 (29%) in optB88-vdW and 0.29 (25%) in RPBE. In rev-vdW-DF2, all of them were too strong. RPBE's error is mostly that of NH₃ and two alkanes, which it binds too weakly or not at all. In rev-vdW-DF2, 7 differences between them of over 0.2 eV (0.61 on average) were 25% off, and 100% had the right sign. So rev-vdW-DF2 missed our pass mark (0.2 eV and 25%, with differences under 50% off and 85% right in sign). Trends between faces are barely tested. No measured case had a halogen, a precursor or a large ligand, or was on Mo or a compound.", "In all 26 whole reactions that were checked against tabulated enthalpies (of metal halides, carbonyls and RuO₄), all four methods put the way from the gaseous precursor to the film too far uphill, by a mean 1.6 to 1.9 eV a molecule (47% to 57% of the mean size). Their spread doesn't show this error, and how it's shared among the steps is unknown.", "A random 75 early fragments were searched again, about three times as hard and from another seed. In rev-vdW-DF2 that found a state over 0.1 eV lower (3% of a mean formation energy) in 6 of them, by at most 0.8 eV. The larger ones among them had had about 50 to 65 starts on PET-MAD, where later ones have 112."], "first_starts_that_became_something_else_on_PET-MAD": {"AlH* + H*": 5}, "formation_energy_eV": {"reaction": "Al(solid) + H2(g) → AlH2*", "rev-vdW-DF2": -0.55, "r²SCAN+rVV10": -0.57, "optB88-vdW": -0.66, "RPBE": -0.32, "range": "0.34 eV, 65% of their mean size (0.11 eV without RPBE)", "signs": "agree"}, "in_rev-vdW-DF2": {"bonded": "Al to 4 Al; H to 1 Al (×2)", "bonds_to_the_slab_Å": {"Al1–Al(s)": [2.65, 2.81, 2.84, 2.88], "H2–Al(s)": [1.73], "H3–Al(s)": [1.78]}, "own_bonds_Å": {"Al1–H2": 1.77, "Al1–H3": 1.76}, "bader_charge_e": -0.87, "bader_charges_e": {"Al1": 0.8, "H2": -0.84, "H3": -0.83}, "work_function_eV": {"clean": 3.87, "with_it": 4.02}, "largest_move_of_a_slab_atom_Å": 0.21, "wavenumbers_cm-1": "138 153 203 492 657 1089 1118 1201 1320", "poses_and_their_eV_above_it_on_the_structures_mesh": [["Al to 4 Al; H to 1 Al (×2)", 0.0], ["Al to 4 Al; H to 1 Al", 0.01], ["Al to 4 Al and 1 Ni; H to 1 Al (×2)", 0.02], ["Al to 4 Al; H to 1 Al", 0.07]], "structure_Å": "Al1 0.00 0.00 1.87; H2 1.02 1.43 1.72; H3 1.47 -0.96 1.83; Al(s) -0.97 -1.92 -0.04; Al(s) 1.75 -1.31 0.11; Al(s) -1.78 0.72 0.05; Al(s) 1.24 1.77 0.04"}, "run_times": ["a search for a fragment's poses with the learned potential PET-MAD (93 atoms): 106 s on 16 vCPUs (Intel Xeon).", "relaxations with a learned potential, and not DFT (93 atoms): 18 s on one shared H100.", "rev-vdW-DF2 relaxation of a slab, 5 runs (90 to 93 atoms): 31 to 117 s each on 16 vCPUs (AMD EPYC, Intel Xeon).", "rev-vdW-DF2 single point on a slab, with a search for lower electronic states, 4 runs (90 to 93 atoms): 43 to 759 s each on 16 vCPUs (Intel Xeon).", "r²SCAN+rVV10 single point on a slab, with a search for lower electronic states, 2 runs (90 to 93 atoms): 135 to 162 s each on 16 vCPUs (AMD EPYC, Intel Xeon).", "optB88-vdW single point on a slab, with a search for lower electronic states, 2 runs (90 to 93 atoms): 32 to 84 s each on 16 vCPUs (AMD EPYC, Intel Xeon).", "RPBE single point on a slab, with a search for lower electronic states, 2 runs (90 to 93 atoms): 42 to 50 s each on 16 vCPUs (AMD EPYC).", "rev-vdW-DF2 force constants of an adsorbate by finite differences in the DFT code (93 atoms): 194 s on 16 vCPUs (AMD EPYC)."]}